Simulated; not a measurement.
{"formula": "SiPF", "space_group": "R3m", "property": "refractive index and optical absorption", "method": {"name": "r²SCAN+rVV10 by independent particles, moved to HSE06's gap, without excitons, local fields, phonons or spin–orbit coupling", "program": "dft", "known_error": "In our tests on 54 crystals with direct gaps over 1.2 eV, it missed the refractive index measured below the gap by 3% on average, while Abbe numbers were about a quarter too high, and absorption near the edge was often only half the measured."}, "notes": ["Local fields would lower the index and the absorption most for light polarised perpendicular to its layers. In our tests on four layered semiconductors, that index less the one within the layers was 0.2 to 0.6 too high, so a large birefringence may be half the real one, and a small one many times too small or of the wrong sign.", "The onsets share the error of HSE06's gap. In our tests on 150 semiconductors to which it gave 1 to 4 eV, HSE06 missed the measured gap by 0.3 eV on average, and was up to about 1 eV too narrow in ionic ones.", "Coordinates of k are in the reciprocal axes of the conventional cell.", "The remaining notes are on the crystal's structure and ground state.", "The gap in r²SCAN+rVV10 is typically 20 to 30% too narrow, by our tests."], "structure": {"cell": {"a": 3.515, "c": 15.992}, "sites": [["Si", "3a", 0, 0, 0], ["P", "3a", 0, 0, 0.3924], ["F", "3a", 0, 0, 0.9001]], "relaxed_in": "r²SCAN+rVV10", "starting_structure": "a calculated one from the Alexandria database"}, "values": {"refractive_index_at_long_wavelengths": 2.24, "electronic_permittivity": 5.03, "refractive_index_at_589_nm": 2.35, "refractive_index_at_589_nm_by_polarisation": {"across c": 2.56, "along c": 1.88}, "birefringence_at_long_wavelengths": 0.572, "birefringence_at_589_nm": 0.677, "abbe_number": 16, "onset_of_direct_absorption_at_1_per_μm_eV": 4.0, "onset_above_band_gap_eV": 0.64, "onset_of_direct_absorption_at_10_per_μm_eV": 4.51, "direct_absorption_at_589_nm_per_μm": 0, "efficiency_of_an_ideal_solar_cell_0.5_μm_thick_by_direct_absorption_percent": 0.2}, "ground_state": {"method": "r²SCAN+rVV10", "program": "dft", "energy_above_hull_meV_per_atom": 81, "magnetic_order": "none"}, "notes_on_the_results": {"notes": ["Every transition is moved up by 0.64 eV, which makes the least direct gap 3.60 eV, as in HSE06. The band gap in HSE06 is 3.35 eV, and without phonons nothing is absorbed between the two.", "The transition across r²SCAN+rVV10's least direct gap, at the zone-boundary point k = (0, 0.5, 1), is weak: its Kane energy 2|p|²/m is 0.09 eV, as a mean over polarisations (0.12 across c and 0.02 along c). The first transition at that point whose mean Kane energy is 1 eV or more lies 0.81 eV higher.", "Direct absorption that is under 1 per μm, but can still matter in a thick piece, begins at the least direct gap of 3.60 eV.", "Some polarisation reaches 1 per μm at 3.91 eV, and at 4.73 eV all of them do, a spread of 0.81 eV. By axis, it is first reached at 3.91 eV across c and 4.73 eV along c.", "Up to 11 eV, the mean ε₂, smoothed by 0.1 eV, has peaks of 23 at 5.4 eV and 6.6 at 10.4 eV."]}, "run_times": {"this_property": ["HSE06 single point with band energies (3 atoms, 196 k-points, bands at 3 k-points): 10 s on 16 vCPUs (AMD EPYC).", "r²SCAN+rVV10 single point with independent-particle optics (3 atoms, 320 k-points, 20 bands, k·p interpolation between the k-points): 17 s on 4 vCPUs (AMD EPYC).", "r²SCAN+rVV10 single point with independent-particle optics (3 atoms, 320 k-points, 1 k-point for the optics, 7 empty bands): 8 s on 4 vCPUs (AMD EPYC).", "Together these used 4.3 vCPU-minutes."]}}